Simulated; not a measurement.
{"formula": "LiTl3Se2", "space_group": "C2/m", "property": "relaxed structure and formation energy", "method": {"name": "r²SCAN+rVV10", "program": "our DFT code", "known_error": "On layered crystals in our tests, it missed measured formation enthalpies by 0.08 eV per atom and volumes by 1.9% on average. Its competing phases and elements may have used any of our builds. Put on one zero, their energies agreed within 0.13 meV per atom in nine of ten, but about one magnetic run in fifty ended in another state."}, "notes": ["The values with spin–orbit coupling rest on a further run, with no atom moved. All the others leave it out. In our tests on six compounds, our DFT code and VASP differed by 0.01 eV per atom on average in the coupling's effect on the formation energy.", "The hull is built from a list of measured and predicted phases of these elements, in the same method. Most of those were relaxed by a learned potential and then loosely by DFT, which in a few left the potential's cell as it was.", "Without spin–orbit coupling, which lowers free atoms of Tl, Pb, Bi and Po, the cohesive energy is too high.", "A label such as Tl1 counts that element's sites, in the structure's order.", "The formation energy is relative to bcc Li, hcp Tl and trigonal Se.", "Our list of phases has no other structure of this formula, so none was compared.", "Without spin–orbit coupling, a narrow gap in r²SCAN+rVV10 of a compound of Sb, Te, Hg or Tl can be too wide as well as too narrow.", "With spin–orbit coupling a gap in r²SCAN+rVV10 is usually too narrow, so it needn't be nearer the real one than the gap without."], "structure": {"cell": {"a": 17.014, "b": 4.17, "c": 11.747, "beta": 123.32}, "sites": [["Li", "4i", 0.0741, 0, 0.1531], ["Tl", "4i", 0.1441, 0, 0.5022], ["Tl", "4i", 0.2599, 0, 0.8549], ["Tl", "4i", 0.4446, 0, 0.2578], ["Se", "4i", 0.1054, 0, 0.9582], ["Se", "4i", 0.3562, 0, 0.6867]], "relaxed_in": "r²SCAN+rVV10", "before_relaxation": {"source": "a calculated one from the Alexandria database", "space_group": "C2/m", "cell": {"a": 17.439, "b": 4.292, "c": 12.029, "beta": 123.61}, "sites": [["Li", "4i", 0.0732, 0, 0.152], ["Tl", "4i", 0.1468, 0, 0.4975], ["Tl", "4i", 0.2617, 0, 0.8548], ["Tl", "4i", 0.4449, 0, 0.2487], ["Se", "4i", 0.1055, 0, 0.9617], ["Se", "4i", 0.357, 0, 0.6906]]}}, "values": {"formation_energy_eV_per_atom": -0.638, "energy_above_hull_meV_per_atom": 35, "cohesive_energy_eV_per_atom": 2.99, "band_gap_eV": 1.1, "gap_is_direct": false, "least_direct_gap_eV": 1.62, "density_g_per_cm3": 7.42, "volume_Å3_per_atom": 29.02, "magnetic_order": "none", "formation_energy_with_spin_orbit_eV_per_atom": -0.588, "band_gap_with_spin_orbit_eV": 0.98, "least_direct_gap_with_spin_orbit_eV": 1.46, "dimensions_of_bonding": 2, "is_polar": false, "nearest_neighbours_Å": {"Li–Se": 2.58, "Tl–Se": 2.98}, "neighbours": {"Li": "4 Se (1 at 2.58 and 3 at 2.62 Å), 1 Li at 3.05 Å and 3 Tl (2 at 3.55 and 1 at 3.59 Å) [LiSe₄ tetrahedron, angles 106 to 114°]", "Tl1": "3 Se (1 at 3.02 and 2 at 3.04 Å), 3 Tl (1 at 3.48 and 2 at 3.66 Å) and 1 Li at 3.59 Å", "Tl2": "4 Se (2 at 2.98, 1 at 3.19 and 1 at 3.45 Å), 3 Tl (1 at 3.48 and 2 at 3.62 Å) and 2 Li at 3.55 Å", "Tl3": "3 Se (2 at 3.02 and 1 at 3.08 Å) and 4 Tl (2 at 3.62 and 2 at 3.66 Å)", "Se1": "2 Li at 2.58 and 2.62 Å (72° apart) and 5 Tl (2 at 2.98, 2 at 3.02 and 1 at 3.45 Å)", "Se2": "2 Li at 2.62 Å (106° apart) and 5 Tl at 3.02 to 3.19 Å"}, "lowest_mixture_of_other_formulas": [{"formula": "Tl2Se", "space_group": "P3", "share_of_atoms": 0.75, "formation_energy_eV_per_atom": -0.424, "structure_is_by_analogy": true}, {"formula": "Li2Se", "space_group": "Fm-3m", "share_of_atoms": 0.25, "formation_energy_eV_per_atom": -1.42, "structure_is_from": "the Materials Project"}], "energy_above_that_mixture_meV_per_atom": 35}, "notes_on_the_results": {"notes": ["DFT reaches this structure both by itself and after a learned potential has taken the relaxation's first steps. No distortion of lower symmetry was looked for, except any that an order of spins or orbitals brings, so the crystal may be unstable against one.", "Through its 4 Se, Li shares edges with 1 Li and 5 Tl, and corners with 2 Li (Li–Se–Li 106°) and 10 Tl. Through its 3 Se, Tl1 shares edges with 1 Li and 2 Tl, and corners with 4 Li and 8 Tl (Tl–Se–Tl 68 to 153°). Through its 4 Se, Tl2 shares edges with 2 Li and 3 Tl, and corners with 4 Li and 10 Tl (Tl–Se–Tl 68 to 148°). Through its 3 Se, Tl3 shares edges with 2 Li and 1 Tl, and corners with 2 Li and 10 Tl (Tl–Se–Tl 68 to 153°).", "The strongest bonds, judged by their lengths, form layers, and the shortest contact between those is Tl–Se at 3.45 Å.", "No moments survive from a start with parallel spins.", "The band gap is indirect, from a point near k = (0.67, 0.03, −0.08) to a point near k = (0.64, 0.42, −0.58). The least direct gap lies at a point near k = (0.35, 0, −0.26). Here k is in the reciprocal axes of the conventional cell."]}, "run_times": {"relaxation_and_ground_state": ["The learned potential PET-MAD, first guess at the structure, which DFT may not use (12 atoms): 19 s on 4 vCPUs (Intel Xeon).", "Our DFT code, r²SCAN+rVV10 single point, 3 runs (12 atoms): from 7 s (24 k-points) to 23 s (36 k-points, spin-polarised) on 4 vCPUs (Intel Xeon), summing to 52 s.", "Our DFT code, r²SCAN+rVV10 relaxation, 3 runs (12 atoms): from 13 s (24 k-points, 6 steps) to 31 s (36 k-points, 10 steps) on 4 vCPUs, summing to 62 s.", "Our DFT code, r²SCAN+rVV10 relaxation (12 atoms, 120 k-points, 2 steps): 11 s on 16 vCPUs (AMD EPYC).", "Our DFT code, r²SCAN+rVV10 single point with band energies, 3 runs (12 atoms, 36 k-points): from 10 s (bands at 26 k-points) to 16 s (bands at 53 k-points) on 4 vCPUs, summing to 40 s.", "Our DFT code, r²SCAN+rVV10+SOC single point with band energies (12 atoms, 24 k-points, bands at 14 k-points): 20 s on 4 vCPUs (Intel Xeon 6975P-C).", "Our DFT code, r²SCAN+rVV10+SOC single point with band energies (12 atoms, 24 k-points, with a search for the band edges over many further k-points): 3 s on one H100 GPU.", "Together these used 16 vCPU-minutes and 3 s of an H100."]}}